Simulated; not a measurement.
{"formula": "GaAlAs2", "space_group": "P-4m2", "property": "point defect", "of": {"defect": "interstitial H"}, "method": {"name": "DD-RSH-CAM supercell at one k-point, with the atoms relaxed from where r²SCAN left them after a search in PBEsol, and corrected for its size, with r²SCAN's changes of energy in a larger supercell of 96 atoms", "program": "VASP 6.6.1, with our DFT code for the band gap and the permittivities, and pydefect 0.10.1 for the correction", "known_error": "Hydrogen's levels were 0.13 eV from measured ones on average in eight semiconductors; those tests had no larger supercell and no relaxation in the hybrid."}, "notes": ["Charges from +1 to −1 were calculated, in a supercell of 48 atoms whose images lie 10.6 Å apart. There, at one mean-value k-point, away from Γ, VASP relaxed 15 defect structures with PBEsol, and then, with r²SCAN, the best at each charge that the defect held. A relaxation stops, often at its first step in the second functional, once it is predicted to gain under 4 meV more in the first or 8 meV in the second, and that gain is counted. One that runs out of steps may have up to 50 meV left. The size correction (after Kumagai and Oba) uses a static permittivity of 11.7 to 11.8 by axis.", "Only its likeliest places were calculated, so a lower one may have been missed. Only the nearest neighbours are listed, so longer bonds may be left out.", "The remaining notes are on the crystal's structure and ground state.", "The gap in r²SCAN is typically 20 to 30% too narrow, by our tests."], "caution": "Some of these results are doubtful; see the notes after them.", "structure": {"cell": {"a": 4.013, "c": 5.668}, "sites": [["Ga", "1a", 0, 0, 0], ["Al", "1c", 0.5, 0.5, 0.5], ["As", "2g", 0, 0.5, 0.2507]], "relaxed_in": "r²SCAN", "starting_structure": "an ordered model of a disordered alloy, made by putting other elements into a structure from the Materials Project or the Crystallography Open Database and relaxing it with the learned potential PET-OMat"}, "values": {"host_band_gap_eV": 2.01, "stable_charges": [1, -1], "transition_levels": [{"charges": "+1/-1", "above_valence_band_eV": 0.99, "below_conduction_band_eV": 1.02}]}, "ground_state": {"method": "r²SCAN", "program": "our DFT code", "energy_above_hull_meV_per_atom": 4, "magnetic_order": "none"}, "notes_on_the_results": {"notes": ["VASP then relaxed the perfect cell and four of the defect's structures in DD-RSH-CAM, on the same lattice. The perfect cell's atoms moved by up to 0.02 Å, which gained 0.01 eV, and the defect's structures were given the same moves beforehand. The valence-band top is the perfect cell's highest level, moved by r²SCAN's step from its k-point to the true top. The gap of 2.01 eV is DD-RSH-CAM's by our DFT code on r²SCAN's structure, plus the 0.01 eV by which relaxing widened it at the cell's k-point. DD-RSH-CAM's share of exact exchange falls from 100% at short range to 10% at long range, which is the inverse of the crystal's electronic permittivity, and is half way between at 0.4 Å.", "With r²SCAN, VASP also relaxed the states that are stable or nearly so in a larger supercell, of 96 atoms whose images lie 13.9 Å apart, and corrected them likewise. That changed their energies by −0.02 eV at +1, +0.02 eV at 0 and +0.02 eV at −1. DD-RSH-CAM wasn't run in that cell, and its energies at those charges are given the same changes.", "As the Fermi level rises through the gap, the defect's charge goes from +1 to −1. (+1/−1) lies 0.99 eV above the valence-band top and 1.02 eV below the conduction-band bottom. It takes more than one electron at once (negative U), and there the charge 0 lies 0.53 eV higher.", "Counting from the valence-band top, the study from r²SCAN's energies, in HSE06's gap of 1.8 eV, has (+1/−1) at 0.81 eV. That puts (+1/−1) 1.03 eV below HSE06's conduction-band bottom.", "At a charge of +1, it has 1 As at 1.54 Å and 1 Al at 1.83 Å. At a charge of −1, it has 2 Al at 1.85 Å.", "The defect's own relaxation in DD-RSH-CAM gained 0.02 eV at +1, 0.03 eV at 0 and 0.02 eV at −1.", "From H₂ gas at 1000 K and 1 bar, whatever else that would form, H⁺ costs 1.23 eV with the Fermi level at the valence-band top.", "Another form of this crystal is 1 meV per atom lower, so this one may be unstable to a distortion that this supercell can't hold."]}, "run_times": {"this_property": ["Our DFT code, r²SCAN DFPT permittivity and Born charges with their ground state (4 atoms, 150 k-points, 968-point k-mesh for the density and further k-points of its own for the field's response): 30 s on 4 vCPUs (AMD EPYC).", "Our DFT code, RPA@r²SCAN dielectric matrix at one q-point with its ground state (4 atoms, 4 k-points, 819 empty bands, 150 eV screening cutoff): 9 s on 4 vCPUs (AMD EPYC).", "Our DFT code, DD-RSH-CAM single point (4 atoms, 245 k-points): 17 s on 16 vCPUs (AMD EPYC).", "Our DFT code, DD-RSH-CAM's screened stand-in single point with band energies (4 atoms, 245 k-points, bands at 2 k-points): 36 s on 16 vCPUs (AMD EPYC).", "Our DFT code, r²SCAN single point (4 atoms, 96 k-points): 5 s on 4 vCPUs (AMD EPYC).", "Our DFT code, HSE06 single point with band energies (4 atoms, 245 k-points, bands at 2 k-points): 21 s on 16 vCPUs (AMD EPYC).", "Our DFT code, r²SCAN single point with band energies (4 atoms, 245 k-points, bands at 4 k-points): 5 s on 4 vCPUs (AMD EPYC).", "Our DFT code, r²SCAN DFPT Γ-point phonons, permittivity and Born charges with their ground state (4 atoms, 150 k-points, 968-point k-mesh for the density and further k-points of its own for the field's response): 52 s on 4 vCPUs (AMD EPYC).", "pydefect, finite-size charge corrections, 23 runs: 2 to 4 s each on 4 vCPUs (AMD EPYC), summing to 55 s.", "Its runs, timed or not, include those on the perfect crystal, and the semilocal search for the defect's structures."]}}